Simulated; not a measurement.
{"molecule": "Mg(SiH3)Cl", "what": "The cross section and rate for the ionisation of chloro(silyl)magnesium by electrons, with its polarisability, in the gas", "formula": "H3ClMgSi", "ligands": {"SiH3": "silyl"}, "about": "Each species is calculated as one molecule in vacuum, in its lowest form found. Molecules are chosen to fill series, and some have never been made.", "series": ["The ions of M(SiH3)Cl, in the gas", "The ions of MgClX, in the gas", "The ions of Mg(SiH3)X, in the gas", "The ions of Mg(SiH3)₂₋ₙClₙ, in the gas"], "method": {"structure": "The lowest form found of the neutral, a singlet, from starts that the learned potential OrbMol-v2 proposed. It was relaxed in ωB97X-D3(BJ), in PySCF.", "cross_section": "The binary-encounter-Bethe (BEB) model of Kim and Rudd (Phys. Rev. A 50, 3954), a formula with no fitted constant, on the binding and kinetic energies of Hartree–Fock orbitals from PySCF 2.15.1. Those are in def2-TZVP. The level with the largest share (95%) of the orbital that ωB97X-D3(BJ)'s ion lacks is moved to ωB97M-V's vertical ionisation energy, as is any that lies above that, and the others keep Hartree–Fock's energies, which are often too deep. The rates depend strongly on those levels, so they're rougher than the peak. It's the total over all the ions that a collision gives, but leaves out excitation followed by autoionisation. Orbitals of like energies are listed together. Atoms beyond Ne have that basis uncontracted, and SBKJC core potentials, after Huo and Kim (Chem. Phys. Lett. 319, 576). Ionisation from those cores is left out.", "on_G₀W₀'s_levels": "The same sum, on ωB97X-D3(BJ)'s orbitals in that basis, with their binding energies from PySCF's G₀W₀ (density-fitted, by analytic continuation), and with no level moved. Each estimates a band of the photoelectron spectrum, without spin–orbit coupling, though beyond about 20 eV a real band often breaks up into satellites. Levels that DFT puts deeper than 40 eV only keep DFT's energies, and are marked so. A level's make-up is Löwdin's, in the free atoms' orbitals.", "dipole_and_polarisability": "ωB97M-V without its VV10 term, in PySCF, with all electrons in x2c-TZVPPall and diffuse functions. The polarisability is the electronic part alone, from the dipole in small static fields."}, "checks_against_measurements": ["On 13 measured peak cross sections of main-group molecules (etchants, CO2 and halides of Si, Ga, Ge and Sn), BEB on Hartree–Fock's levels is off by a mean of 1.54 Å² (20.6%), and it misses the limits that were set beforehand (20% in values, 50% in their differences, and 85% of those with the right sign). Its mean signed error is -9.8%, and its largest is 3.71 Å². Its differences between related molecules are 38% off, and 10 of the 11 that are clearly not zero have the right sign. On those 13, BEB on G₀W₀'s levels is off by 22.7%, and misses the limits too. On 7 more (alcohols, oxides of nitrogen and C2H2), which are too few to judge, the two are off by 12.5% and 20.6%, or 16.1% and 19.5% with a rough value for SiMe4.", "The rates, and the cross sections away from the peak, aren't checked.", "On 240 measured photoelectron bands up to 20 eV, of 50 small closed-shell molecules with no metal (matched in order), G₀W₀ is off by a mean of 0.24 eV (1.6%) and at most 1.0 eV, which passes the limit of 3% that was set beforehand. On 58 measured first bands of closed shells, many with heavy atoms, G₀W₀ is off by a mean of 0.15 eV (1.3%) and at most 0.5 eV, which passes the limit of 3% that was set beforehand. Radicals' aren't checked.", "On 16 measured polarisabilities (of hydrides, halides, three metallocenes and OsO4), ωB97M-V is off by a mean of 0.31 Å³ (3.6%), which passes the limit of 6% that was set beforehand, as do its trends. It had no case like this one, so this counts as unchecked."], "vertical_ionisation_energy_eV": {"ωB97M-V": 9.76, "PBE0-D3(BJ)": 9.56, "r²SCAN-D4": 9.44, "B2GP-PLYP-D3(BJ)": 9.59, "CCSD(T)": 9.68}, "Hartree–Fock_orbitals_[binding_eV,kinetic_eV,electrons]": [[9.8, 10.6, 2, "moved to the ionisation energy"], [11.9, 21.6, 4], [13.0, 14.2, 4], [13.1, 20.4, 2], [19.2, 8.4, 2], [28.2, 14.3, 2]], "BEB_cross_section_Å²": {"10 eV": 0.0554, "12 eV": 0.551, "15 eV": 2.38, "20 eV": 5.25, "30 eV": 8.61, "50 eV": 10.6, "70 eV": 10.5, "100 eV": 9.69, "200 eV": 7.09, "500 eV": 3.91, "1000 eV": 2.31}, "its_peak": {"eV": 58, "Å²": 10.6}, "BEB_rate_coefficient_for_Maxwellian_electrons_m³_per_s": {"kT = 2 eV": {"value": 3.7e-16, "with_the_methods'_highest_and_lowest_ionisation_energies": [3.7e-16, 4.2e-16]}, "kT = 3 eV": {"value": 3e-15, "with_the_methods'_highest_and_lowest_ionisation_energies": [3e-15, 3.2e-15]}, "kT = 5 eV": {"value": 1.9e-14, "with_the_methods'_highest_and_lowest_ionisation_energies": [1.9e-14, 1.9e-14]}, "kT = 10 eV": {"value": 8.8e-14, "with_the_methods'_highest_and_lowest_ionisation_energies": [8.8e-14, 9e-14]}}, "on_G₀W₀'s_levels": {"G₀W₀_levels_[binding_eV,kinetic_eV,electrons,make-up]": [[9.8, 11.2, 2, "62% Si 3p"], [11.4, 21.7, 4, "99% Cl 3p"], [12.5, 14.2, 4, "58% H 1s, 39% Si 3p"], [12.6, 20.0, 2, "85% Cl 3p"], [17.6, 8.3, 2, "53% Si 3s, 43% H 1s"], [23.9, 14.4, 2, "95% Cl 3s"]], "BEB_cross_section_Å²": {"10 eV": 0.0511, "12 eV": 0.648, "15 eV": 2.77, "20 eV": 5.85, "30 eV": 9.42, "50 eV": 11.4, "70 eV": 11.3, "100 eV": 10.3, "200 eV": 7.53, "500 eV": 4.13, "1000 eV": 2.43}, "its_peak": {"eV": 56, "Å²": 11.5}, "BEB_rate_coefficient_for_Maxwellian_electrons_m³_per_s": {"kT = 2 eV": 4.2e-16, "kT = 3 eV": 3.4e-15, "kT = 5 eV": 2.1e-14, "kT = 10 eV": 9.7e-14}, "agreement": "Its first level, at 9.77 eV, is within 1% of ωB97M-V's vertical ionisation energy. Its peak is 8% above that on Hartree–Fock's levels, and its rate at kT = 3 eV is 13% above theirs."}, "in_ωB97M-V": {"dipole_moment_D": 1.45, "mean_polarisability_Å³": 11.4}, "atoms_in_ωB97X-D3(BJ)_Å": "Mg 0.000 0.000 0.000; Si -0.917 1.220 -2.026; H -1.040 2.686 -1.792; H -0.048 1.052 -3.225; H -2.272 0.734 -2.410; Cl 0.789 -1.052 1.747", "run_times": ["ωB97X-D3(BJ) relaxations of a neutral species, with its vibrations, and its single points in four functionals and with spin–orbit coupling, and its ions at that structure, its Hartree–Fock orbitals and its dipole in small fields, in PySCF (6 atoms): 127 s on 4 vCPUs (AMD EPYC).", "ωB97X-D3(BJ) single points of a neutral and its cation, with the neutral's Hartree–Fock orbitals and G0W0 levels, in PySCF (6 atoms): 27 s on 4 vCPUs (AMD EPYC)."]}